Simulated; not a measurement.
{"formula": "Na2S", "space_group": "Fm-3m", "property": "point defect", "of": {"defect": "interstitial Cu"}, "method": {"name": "HSE06 supercell at one k-point, with the atoms held where r²SCAN left them after a search in PBEsol, and corrected for its size", "program": "VASP 6.6.1, with our DFT code for the band gap and the permittivities, and pydefect 0.10.1 for the correction", "known_error": "Twelve levels of V to Ni in five semiconductors, none an oxide or halide, lay 0.2 eV too near the valence band on average and up to 0.75."}, "notes": ["VASP then ran HSE06 on four of the defect's structures and on the perfect cell, with the atoms held. Those are the states that were stable in r²SCAN or might become so, with any other spin that lay lowest in PBEsol but that neither of the two could hold, and the hybrid hasn't tested any other charge. The valence-band top is the perfect cell's highest level, moved by r²SCAN's step from its k-point to the true top, and the gap of 3.5 eV is HSE06's by our DFT code.", "Where Cu has a partly filled d or f shell, its levels are less sure, since its structures and spins come from semilocal functionals, and a hybrid too can misplace such a shell.", "The remaining notes are on the crystal's structure and ground state.", "The gap in r²SCAN is typically 20 to 30% too narrow, by our tests."], "caution": "Some of these results are doubtful; see the notes after them.", "values": {"host_band_gap_eV": 3.53, "stable_charges": [2, 1, -1], "further_charges_may_be_stable": true, "transition_levels": [{"charges": "+2/+1", "above_valence_band_eV": 0.46, "below_conduction_band_eV": 3.07}, {"charges": "+1/-1", "above_valence_band_eV": 3.26, "below_conduction_band_eV": 0.27}]}, "structure": {"cell": {"a": 6.509}, "sites": [["Na", "8c", 0.25, 0.25, 0.25], ["S", "4a", 0, 0, 0]], "relaxed_in": "r²SCAN", "starting_structure": "a measured one from the Crystallography Open Database"}, "ground_state": {"method": "r²SCAN", "program": "our DFT code", "energy_above_hull_meV_per_atom": 0, "magnetic_order": "none"}, "notes_on_the_results": {"notes": ["Charges from +3 to −1 were calculated, in a supercell of 48 atoms whose images lie 11.3 Å apart. There, at one mean-value k-point, away from Γ, VASP relaxed 14 defect structures with PBEsol, and then, with r²SCAN, the best at each charge that the defect held. A relaxation stops, often at its first step in the second functional, once it is predicted to gain under 4 meV more in the first or 8 meV in the second, and that gain is counted. One that runs out of steps may have up to 50 meV left. The size correction (after Kumagai and Oba) uses a static permittivity of 6.2.", "As the Fermi level rises through the gap, the defect's charge goes from +2 to +1, then −1. (+2/+1) lies 0.46 eV above the valence-band top and 3.07 eV below the conduction-band bottom. (+1/−1) lies 3.26 eV above the valence-band top and 0.27 eV below the conduction-band bottom. It takes more than one electron at once, but there the charge 0 lies 0.08 eV higher, so near that a negative U isn't shown.", "Counting from the valence-band top, the study from r²SCAN's energies, in the same gap, has (+2/+1) at 0.54 eV; (+1/−1) at 3.18 eV.", "At a charge of +1, it has 2 S at 2.16 Å and 1 Na at 2.61 Å, and 2 Na atoms have moved 1.1 to 1.3 Å away from it. At a charge of +2, with one unpaired electron and 63% of the atoms' spin on one Cu, it has 3 S at 2.24 to 2.29 Å, and one Na atom has moved 2.6 Å away from it. At a charge of −1, it has 8 Na at 2.78 Å.", "Each charge's spin was chosen at a k-point that splits degenerate levels, and in PBEsol unless another came close there, so a higher one may be the true one. Only its likeliest places were calculated, so a lower one may have been missed. At a charge of +2 it has pushed one Na so far that it may have taken that atom's site, and left that atom as the interstitial. The two may then cost less apart. Only the nearest neighbours are listed, so longer bonds may be left out.", "HSE06 often makes so wide a gap too narrow, by a few tenths of an eV or, in the widest, by over 2 eV, so levels may lie further from one edge or both than is given, and one just inside the true gap may be missed.", "The remaining notes are on the crystal's structure and ground state.", "Learned potentials relaxed some other structures of this formula and put them higher, and DFT didn't calculate them, so one may still be lower."]}, "run_times": {"this_property": ["Our DFT code, r²SCAN single point (3 atoms, 5×5×5 k-mesh): 5 s on 4 vCPUs (AMD EPYC).", "Our DFT code, HSE06 single point with band energies (3 atoms, 4×4×4 k-mesh, bands at 1 k-point): 8 s on 16 vCPUs (AMD EPYC).", "Our DFT code, r²SCAN single point with band energies (3 atoms, 7×7×7 k-mesh, bands at 4 k-points): 5 s on 4 vCPUs (AMD EPYC).", "Our DFT code, r²SCAN DFPT Γ-point phonons, permittivity and Born charges with their ground state (3 atoms, 5×5×5 k-mesh, further k-points of its own for the field's response): 16 s on 4 vCPUs (Intel Xeon).", "pydefect, finite-size charge corrections, 18 runs: 2 to 5 s each on 4 vCPUs, summing to 47 s.", "Its runs, timed or not, include those on the perfect crystal, and the semilocal search for the defect's structures."]}}